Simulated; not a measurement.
{"formula": "NiPd4Cu", "space_group": "P4/mmm", "property": "magnetic moments under pressure", "method": {"name": "r²SCAN, from cells of slightly less and more volume with the shape and atoms relaxed, at 0 K", "program": "dft", "known_error": "In our tests of r²SCAN on three strongly magnetic metals, the net moment's fall with pressure was within 12% of the measured one in two of them, but three times too small in YFe₂, and in 29 crystals whose d ln m/d ln V was 1 or more, another meta-GGA found no magnetic order in half, and typically differed by a factor of two in the rest."}, "notes": ["The remaining notes are on the crystal's structure and ground state.", "r²SCAN can give a metal moments that are too large, or that the real one lacks, and can choose the wrong order."], "caution": "Some of these results are doubtful; see the notes after them.", "structure": {"cell": {"a": 2.746, "c": 10.915}, "sites": [["Ni", "1a", 0, 0, 0], ["Pd", "2g", 0, 0, 0.3396], ["Pd", "2h", 0.5, 0.5, 0.1548], ["Cu", "1d", 0.5, 0.5, 0.5]], "relaxed_in": "r²SCAN", "starting_structure": "a calculated one from the Alexandria database"}, "values": {"log_moment_slope_with_log_volume": 0.2, "hydrostatic_bulk_modulus_GPa": 182}, "ground_state": {"method": "r²SCAN", "program": "dft", "energy_above_hull_meV_per_atom": 2, "magnetic_order": "ferromagnetic", "kind_of_order_is_decided_in_this_method": false}, "notes_on_the_results": {"notes": ["With 2% less and more volume (steps of 0.02 in ln V), and the shape and atoms relaxed, in the same magnetic order, the pressure changes by +3.84 and −3.44 GPa, which is a bulk modulus of 182 GPa. Each 1% of volume changes a by 0.32% and c by 0.36%.", "The integral of the spin density's size, which is 0.36 μB per atom, changes by −0.42% when squeezed and by +0.37% when stretched, so d ln m/d ln V is 0.20. The net moment changes by −0.005 and +0.004 μB per formula unit.", "Its elastic constants didn't settle whether the structure is mechanically stable, and these results are for it with its symmetry kept.", "The remaining notes are on the crystal's structure and ground state.", "The magnetic order is undecided, since the lowest states are too close to rank with confidence."]}, "run_times": {"this_property": ["r²SCAN relaxation in a fixed cell, 7 runs (6 atoms, 1,014 k-points, spin-polarised): from 8 s (1 step) to 17 s (4 steps) on 16 vCPUs, summing to 91 s."]}}